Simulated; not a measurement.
{"formula": "CsSbF6", "space_group": "R-3", "property": "elastic stiffness", "method": {"name": "r²SCAN, from the stresses under strains of about 1% with the atoms relaxed, at 0 K", "program": "dft", "known_error": "In our tests of r²SCAN on semiconductors and insulators without moments, the bulk modulus was typically 6% from the measured one (167 crystals), and the shear modulus 4%, mostly too high (57)."}, "notes": ["The constants are the independent ones, in Voigt's notation, with x along a and y in the plane of a and b.", "The first three moduli are a polycrystal's, as Hill's means of Reuss's and Voigt's bounds, and they give the sound speeds and the Debye temperature. The hydrostatic bulk modulus is a single crystal's, in the limit of zero pressure. The minimum conductivity is Cahill's estimate of what vibrations alone would carry in the same solid fully disordered, at high temperature, and isn't the crystal's.", "An elastically stable crystal can still have unstable vibrations.", "The values leave out spin–orbit coupling.", "The remaining notes are on the crystal's structure and ground state.", "The gap of a halide in r²SCAN is typically 25 to 35% too narrow, by our tests."], "caution": "Some of these results are doubtful; see the notes after them.", "values": {"bulk_modulus_GPa": 14.6, "shear_modulus_GPa": 6.9, "young_modulus_GPa": 17.8, "poisson_ratio": 0.3, "elastically_stable": true, "elastic_constants_GPa": {"C11": 31.5, "C12": 9.1, "C13": 4.5, "C33": 32.7, "C44": 2.9, "C14": -0.4, "C15": -0.8}, "density_g_per_cm3": 4.24, "hydrostatic_bulk_modulus_GPa": 14.6, "bulk_modulus_bounds_GPa": [14.6, 14.6], "shear_modulus_bounds_GPa": [5.1, 8.6], "universal_anisotropy_index": 3.3, "bulk_over_shear_modulus": 2.13, "young_moduli_along_x_y_z_GPa": [28.1, 28.1, 31.7], "linear_compressibilities_along_x_y_z_per_TPa": [21.9, 21.9, 24.6], "longitudinal_sound_speed_km_per_s": 2.37, "transverse_sound_speed_km_per_s": 1.27, "mean_sound_speed_km_per_s": 1.42, "debye_temperature_K": 161, "minimum_lattice_thermal_conductivity_W_per_m_K": 0.4}, "structure": {"cell": {"a": 7.867, "c": 8.088}, "sites": [["Cs", "3a", 0, 0, 0], ["Sb", "3b", 0, 0, 0.5], ["F", "18f", 0.051, 0.2156, 0.6376]], "relaxed_in": "r²SCAN", "starting_structure": "a measured one from the Crystallography Open Database"}, "ground_state": {"method": "r²SCAN", "program": "dft", "energy_above_hull_meV_per_atom": 0, "magnetic_order": "none"}, "notes_on_the_results": {"notes": ["The crystal is so anisotropic that its polycrystal's shear modulus, and what follows from that, is only a rough guide."]}, "run_times": {"this_property": ["r²SCAN relaxation in a fixed cell for the elastic constants, 4 runs (8 atoms, 128 k-points): from 9 s (4 steps) to 15 s (5 steps) on 16 vCPUs (AMD EPYC), summing to 48 s.", "r²SCAN relaxation in a fixed cell for the elastic constants (8 atoms, 128 k-points, 1 step): 9 s on 4 vCPUs (AMD EPYC).", "Together these used 13 vCPU-minutes."]}}